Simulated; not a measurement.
{"formula": "RhTeS", "space_group": "P2_13", "property": "relaxed structure and formation energy", "method": {"name": "r²SCAN", "program": "dft", "known_error": "On compounds other than oxides and halides in our tests, it missed measured formation enthalpies by 0.06 eV per atom and volumes by 1.6% on average. Its competing phases and elements may have used any of our builds. Put on one zero, their energies agreed within 0.13 meV per atom in nine of ten, but about one magnetic run in fifty ended in another state."}, "notes": ["A learned potential took the relaxation's first steps, and DFT finished it. No distortion of lower symmetry was looked for, except any that an order of spins or orbitals brings, so the crystal may be unstable against one.", "The values with spin–orbit coupling rest on a further run, with no atom moved. All the others leave it out.", "The hull is built from a list of measured and predicted phases of these elements, in the same method. Most of those were relaxed by a learned potential and then loosely by DFT, which in a few left the potential's cell as it was.", "In our tests the cohesive energies of 22 transition metals missed by 0.4 eV per atom on average, and a compound carries its elements' errors in proportion.", "The states at the Fermi level are averaged over about 0.1 eV.", "The formation energy is relative to fcc Rh, trigonal Te and orthorhombic S₈.", "Our list of phases has no other structure of this formula, so none was compared."], "structure": {"cell": {"a": 6.136}, "sites": [["Rh", "4a", 0.0129, 0.0129, 0.0129], ["Te", "4a", 0.3729, 0.3729, 0.3729], ["S", "4a", 0.6151, 0.6151, 0.6151]], "relaxed_in": "r²SCAN", "before_relaxation": {"source": "a calculated one from the Alexandria database", "space_group": "P2_13", "cell": {"a": 6.161}, "sites": [["Rh", "4a", 0.0146, 0.0146, 0.0146], ["Te", "4a", 0.3719, 0.3719, 0.3719], ["S", "4a", 0.6143, 0.6143, 0.6143]]}}, "values": {"formation_energy_eV_per_atom": -0.422, "energy_above_hull_meV_per_atom": 96, "cohesive_energy_eV_per_atom": 3.98, "band_gap_eV": 0.0, "states_at_fermi_level_per_eV_per_atom": 0.61, "unenhanced_sommerfeld_coefficient_mJ_per_K2_per_mol_of_atoms": 1.45, "density_g_per_cm3": 7.55, "volume_Å3_per_atom": 19.25, "magnetic_order": "none", "formation_energy_with_spin_orbit_eV_per_atom": -0.416, "band_gap_with_spin_orbit_eV": 0.0, "states_at_fermi_level_with_spin_orbit_per_eV_per_atom": 0.63, "dimensions_of_bonding": 3, "is_polar": false, "nearest_neighbours_Å": {"Rh–S": 2.49, "Te–S": 2.57}, "neighbours": {"Rh": "3 S at 2.49 Å and 3 Te at 2.61 Å [RhS₃Te₃ octahedron, angles 83 to 98°]", "Te": "1 S at 2.57 Å and 3 Rh at 2.61 Å", "S": "3 Rh at 2.49 Å and 1 Te at 2.57 Å"}, "lowest_mixture_of_other_formulas": [{"formula": "RhS2", "space_group": "Pnma", "share_of_atoms": 0.5, "formation_energy_eV_per_atom": -0.568, "structure_is_by_analogy": true}, {"formula": "RhTe2", "space_group": "C2/m", "share_of_atoms": 0.5, "formation_energy_eV_per_atom": -0.469, "structure_is_by_analogy": true}], "energy_above_that_mixture_meV_per_atom": 96}, "notes_on_the_results": {"notes": ["Through its 3 S, Rh shares corners with 6 Rh (Rh–S–Rh 116°). That count leaves out Te.", "The RhTe₂ in the mixture lies 37 meV per atom below a measured form, which is in space group Pa-3 (COD 4124648).", "No lower state came from starting with parallel or opposed spins."]}, "run_times": {"relaxation_and_ground_state": ["The learned potential PET-MAD, first guess at the structure, which DFT may not use (12 atoms): 10 s on 4 vCPUs (AMD EPYC).", "r²SCAN single point, 6 runs (12 atoms): from 5 s (128 k-points, light settings) to 10 s (432 k-points) on 4 vCPUs (AMD EPYC), summing to 48 s.", "r²SCAN single point, 5 runs (spin-polarised, light settings): from 11 s (24 atoms, 4×4×4 k-mesh) to 38 s (24 atoms, 64 k-points) on 16 vCPUs (Intel Xeon), summing to 1.8 min.", "r²SCAN relaxation (12 atoms, 250 k-points, 5 steps): 14 s on 16 vCPUs (Intel Xeon).", "r²SCAN single point with band energies (12 atoms, 250 k-points, bands at 69 k-points): 18 s on 16 vCPUs (Intel Xeon).", "r²SCAN single point with density of states (12 atoms, 5×5×5 k-mesh, 10×10×10 k-mesh for the density of states): 12 s on 4 vCPUs (AMD EPYC).", "r²SCAN+SOC single point with density of states (12 atoms, 5×5×5 k-mesh, 10×10×10 k-mesh for the density of states): 24 s on 16 vCPUs (Intel Xeon).", "Together these used 48 vCPU-minutes."]}}